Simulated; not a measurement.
{"formula": "NaAc2USe6", "space_group": "R3", "property": "Bader charges", "method": {"name": "r²SCAN+rVV10, with Bader's analysis of the density", "program": "our DFT code", "known_error": "In our tests on over 100 crystals, our DFT code's and VASP's mean charges of an element differed by 0.01 e in the median, and by about 0.3 e at most, in perchlorates, where our DFT code's match a calculation with all the electrons."}, "notes": ["A Bader charge is not an oxidation state: in a salt it's usually smaller, and in an alloy it also counts how the atoms share the space.", "Our own script averages the atoms' charges, and gives any maximum of the density on a bond between two like atoms of a non-metal or metalloid to those atoms.", "The values leave out spin–orbit coupling.", "The remaining notes are on the crystal's structure and ground state.", "A partly filled 5f shell has several states in r²SCAN, and a calculation can end in one that is up to 0.1 eV per atom above the lowest, with another gap and another ranking of the magnetic orders.", "The ground state's moments on uranium are the spins alone, without the orbital moments that spin–orbit coupling brings. The real moments on uranium, and their order, may be quite different, or they may vanish.", "r²SCAN puts the filled 5f levels of uranium too high and the empty ones too low, so the real gap may be much wider than r²SCAN's.", "With spin–orbit coupling a gap in r²SCAN+rVV10 is usually too narrow, so it needn't be nearer the real one than the gap without.", "r²SCAN+rVV10 can choose the wrong magnetic order, or give one to a crystal that really has none."], "caution": "The crystal's structure or ground state is in some doubt; see the notes after the results.", "structure": {"cell": {"a": 7.562, "c": 18.787}, "sites": [["Na", "3a", 0, 0, 0], ["Ac", "3a", 0, 0, 0.2146], ["Ac", "3a", 0, 0, 0.7246], ["U", "3a", 0, 0, 0.5091], ["Se", "9b", 0.0348, 0.7335, 0.5989], ["Se", "9b", 0.0619, 0.3318, 0.0985]], "relaxed_in": "r²SCAN+rVV10", "starting_structure": "a calculated one from the Alexandria database"}, "values": {"mean_charges_e": {"Na": 0.85, "Ac": 2.06, "U": 2.02, "Se": -1.16}, "mean_basin_volumes_Å3": {"Na": 9.0, "Ac": 27.7, "U": 19.4, "Se": 37.7}}, "ground_state": {"method": "r²SCAN+rVV10", "program": "our DFT code", "energy_above_hull_meV_per_atom": 111, "magnetic_order": "antiferromagnetic"}, "notes_on_the_results": {"notes": ["The remaining notes are on the crystal's structure and ground state.", "The ground state's band edges weren't searched for again with spin–orbit coupling, so its gap with that may be too wide."]}, "run_times": {"this_property": ["Our DFT code, r²SCAN+rVV10 single point with Bader charges (20 atoms, 64 k-points, spin-polarised): 8.8 min on 16 vCPUs (Intel Xeon)."]}}